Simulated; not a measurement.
{"formula": "CaFe2As2", "space_group": "I4/mmm", "property": "surface energy and work function", "of": {"face": "(1 0 1)", "termination": "half a plane of Ca, with Fe at 0.93 Å beneath it as cut"}, "method": {"name": "r²SCAN on a slab", "program": "dft"}, "notes": ["The cut leaves half of one plane on each side, and a face that ends in a whole plane can have very different values.", "The cut breaks 16.0 Ca–As (3.15 to 3.25 Å), 8.0 Fe–As (2.42 Å) and 8.0 Fe–Fe (2.70 to 2.81 Å) bonds per nm², for the two new faces together.", "The slab is bare and stoichiometric. A learned potential (PET-OMat) chose its cut and starting positions, from which r²SCAN relaxed it.", "The remaining notes are on the crystal's structure and ground state.", "r²SCAN puts the magnetic metals Cr, Fe and Co too low in energy beside many of their compounds, so one that has been made can seem unstable, most of all where that element is among its competing phases.", "In square sheets of Fe in tetrahedra, r²SCAN gives moments that are too large, and often a gap. Real crystals with such sheets are mostly metals, with smaller moments or, as in FeSe and LiFeAs, no magnetic order.", "r²SCAN can give a metal moments that are too large, or that the real one lacks, and can choose the wrong order."], "caution": "Some of these results are doubtful; see the notes after them.", "values": {"surface_energy_J_per_m2": null, "work_function_eV": null}, "structure": {"cell": {"a": 3.896, "c": 12.245}, "sites": [["Ca", "2a", 0, 0, 0], ["Fe", "4d", 0, 0.5, 0.25], ["As", "4e", 0, 0, 0.3672]], "relaxed_in": "r²SCAN", "starting_structure": "a calculated one from the Materials Project", "slab": {"atoms": 60, "thickness_A": 11.1, "surface_cell": {"a": 6.74, "b": 15.0, "gamma": 97.8}}}, "ground_state": {"method": "r²SCAN", "program": "dft", "energy_above_hull_meV_per_atom": 7, "magnetic_order": "antiferromagnetic"}, "notes_on_the_results": {"notes": ["More than 3.5 Å below the face, neighbouring atoms move 1.9 Å against each other as the slab relaxes, so it may no longer be a piece of this crystal. So its figures are unreliable, and none is given as a value.", "The remaining notes are on the crystal's structure and ground state.", "In its magnetic order, a distortion strains the crystal by up to 2.1%, which is averaged out in the structure that is given."], "on_the_method": {"known_error": "None applies, since it gives no value."}}, "run_times": {"this_property": ["The learned potential PET-OMat, first guess at the structure, which DFT may not use (10 atoms): 10 s on 4 vCPUs (AMD EPYC).", "The learned potential PET-OMat, screening and relaxations of candidate slabs, 4 runs: from 8 s (at most 97 atoms) to 3.4 min (at most 96 atoms, 12 faces) on 16 vCPUs (AMD EPYC), summing to 5.4 min.", "r²SCAN relaxation in a fixed cell, 5 runs (spin-polarised, cell with vacuum): from 70 s (30 atoms, 49 k-points, 5 steps) to 25 min (60 atoms, 18 k-points, 16 steps) on 16 vCPUs (AMD EPYC), summing to 33 min.", "r²SCAN single point, 9 runs (spin-polarised): from 48 s (10 atoms, 1,210 k-points) to 9.0 min (60 atoms, 36 k-points, cell with vacuum) on 16 vCPUs (AMD EPYC), summing to 25 min.", "Together these used 17 vCPU-hours.", "These runs were for 5 cuts of its faces together."]}}